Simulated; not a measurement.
{"formula": "CdCl2", "space_group": "P-3m1", "property": "orbital make-up of the electronic states", "method": {"name": "r²SCAN+rVV10, with Löwdin's projections of the states", "program": "our DFT code", "known_error": "In our tests on 61 crystals, our DFT code and VASP agreed within 0.05 eV on a centre and 1 point on a share nine times in ten, but another choice of orbitals often changes a share by 10 to 60% of itself, and typically moves a centre by 0.1 eV, or by 0.3 for an early metal's d and 0.7 for a metal's p."}, "notes": ["Our DFT code projects the states on free atoms' orbitals, made orthogonal by Löwdin's method, and our own script averages over energy, so counts and shares are approximate.", "A shell's centre is the mean energy of the middle 80% of its filled states, over all its element's atoms, and its marks are the means around their 10% and 90% points. Its count includes its share of the bonds, so a formally empty shell has one too.", "In our tests against measurement (in arXiv:1505.05245 and arXiv:2007.11150), r²SCAN put the d states of Zn and Cd 1.6 to 3.2 eV too high.", "Energies are from the valence-band top, and states are counted down to −17 eV. A shell may have gaps between its marks, so its centre is a mean and needn't be a level. Weight in a distant band can pull a mark far out, and the centre too.", "The shares of the highest filled and the lowest empty state are means over any states that are degenerate with them. Those within 0.3 eV can differ, since a flatter band nearby can outweigh that state.", "The remaining notes are on the crystal's structure and ground state.", "The gap of a halide in r²SCAN+rVV10 is typically 25 to 35% too narrow, by our tests."], "caution": "Some of these results are doubtful; see the notes after them.", "values": {"filled_shells": {"Cd 4d": {"electrons_per_atom": 10.0, "centre_eV": -6.32, "lower_mark_eV": -6.6, "upper_mark_eV": -5.7}, "Cl 3p": {"electrons_per_atom": 5.6, "centre_eV": -1.32, "lower_mark_eV": -3.3, "upper_mark_eV": -0.1}}, "shares_within_0.3_eV_of_the_valence_band_top_percent": {"Cl 3p": 94, "Cd 4d": 6, "the rest": 1}, "shares_within_0.3_eV_of_the_conduction_band_bottom_percent": {"Cl 3p": 18, "the rest": 82}, "shares_of_the_highest_filled_state_percent": {"Cl 3p": 92, "Cd 4d": 7}, "shares_of_the_lowest_empty_state_percent": {"Cl 3p": 16, "the rest": 84}}, "structure": {"cell": {"a": 3.829, "c": 5.827}, "sites": [["Cd", "1a", 0, 0, 0], ["Cl", "2d", "1/3", "2/3", 0.2469]], "relaxed_in": "r²SCAN+rVV10", "starting_structure": "a calculated one from the Materials Project"}, "ground_state": {"method": "r²SCAN+rVV10", "program": "our DFT code", "energy_above_hull_meV_per_atom": 0, "magnetic_order": "none"}, "notes_on_the_results": {"notes": ["The rest of the states lies in shells that aren't named, such as most elements' outer s, or in no orbital, as between the atoms. At the conduction-band bottom it is so large that the named shells are a poor description. Most metals' empty p shells aren't projected on, so their neighbours' counts and shares take in part of that weight.", "The remaining notes are on the crystal's structure and ground state.", "The crystal's relaxation began in space group C2/m with 3 atoms in the primitive cell, and ended within 0.03 Å of the higher symmetry of space group P-3m1."]}, "run_times": {"this_property": ["Our DFT code, r²SCAN+rVV10 single point with density of states (3 atoms, 320 k-points, 2,890-point k-mesh for the density of states): 11 s on 16 vCPUs (Intel Xeon)."]}}